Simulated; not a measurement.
{"formula": "Ca2AlMoO5", "space_group": "Cc", "property": "effective masses", "method": {"name": "r²SCAN+U without spin–orbit coupling or phonons, as the bare bands' conductivity masses, averaged over each edge's carriers at 300 K", "program": "The DFT code and BoltzTraP2 26.3.1"}, "notes": ["A carrier's mass is the harmonic mean over directions.", "The distance to the next band is the least at one k-point, among the states within 0.1 eV of the edge.", "The moments are held in their order, which a real crystal may have lost at 300 K. Another order, even of nearly the same energy, can halve or double a heavy mass.", "Values are capped at 50 mₑ. A heavier mass is only rough, and the interpolation's noise can make it far too light.", "These masses can depend strongly on the U, and with the same U two codes differed by a quarter in one of our tests. Real carriers in such a crystal may hop as small polarons, which are left out.", "Coordinates of k are in the reciprocal axes of the conventional cell.", "The remaining notes are on the crystal's structure and ground state.", "The gap in r²SCAN+U may be too narrow, but a U on Mo or W can also open a gap in a crystal that is really a metal.", "r²SCAN+U can choose the wrong magnetic order, or give one to a crystal that really has none."], "caution": "Some of these results are doubtful; see the notes after them.", "values": {"electron_mass_mₑ": 0.51, "electron_masses_by_direction_mₑ": {"at 16° from the normal to the bc plane": 0.4, "at 16° from c": 0.57, "along b": 0.61}, "electron_density_of_states_mass_mₑ": 0.51, "effective_density_of_conduction_states_at_300_K_per_cm3": 9.1e+18, "conduction_bottom_at": "Γ", "distance_to_the_next_conduction_band_of_its_spin_eV": 1.11, "hole_mass_mₑ": 5.3, "hole_masses_by_direction_mₑ": {"along c": 3.1, "along b": 4.1, "normal to the bc plane": "over 50"}, "hole_density_of_states_mass_mₑ": 7.6, "effective_density_of_valence_states_at_300_K_per_cm3": 5.2e+20, "valence_top_at": "zone-boundary point k = (0.5, 0.5, −0.5)", "distance_to_the_next_valence_band_of_its_spin_eV": 0.39}, "structure": {"cell": {"a": 15.267, "b": 5.768, "c": 5.623, "beta": 110.55}, "sites": [["Ca", "4a", 0, 0.2185, 0], ["Ca", "4a", 0.2289, 0.2735, 0.1368], ["Al", "4a", 0.361, 0.1756, 0.7741], ["Mo", "4a", 0.1134, 0.2518, 0.5696], ["O", "4a", 0.0904, 0.4465, 0.8533], ["O", "4a", 0.1356, 0.0514, 0.2872], ["O", "4a", 0.2621, 0.3399, 0.7515], ["O", "4a", 0.3588, 0.0733, 0.4658], ["O", "4a", 0.465, 0.3337, 0.8897]], "relaxed_in": "r²SCAN+U (U = 2.7 eV on Mo)", "starting_structure": "a calculated one from the Materials Project"}, "ground_state": {"method": "r²SCAN+U", "program": "dft", "energy_above_hull_meV_per_atom": 26, "magnetic_order": "antiferromagnetic"}, "notes_on_the_results": {"notes": ["Holes, whose edge lies at the zone-boundary point k = (0.5, 0.5, −0.5): 3.10 mₑ along c, 4.08 along b and 300 normal to the bc plane, with a harmonic mean of 5.26. Their density-of-states mass, with all bands and valleys, is 7.56 mₑ. At the edge's own wavevector, the next band of its spin lies 0.60 eV lower. Among the states within 0.1 eV of the edge, that vertical distance falls to about 0.39 eV."], "on_the_method": {"known_error": "We have no test on magnets or on bands as narrow as its holes', whose masses depend strongly on the functional and the U, and whose real carriers often hop as small polarons."}}, "run_times": {"this_property": ["r²SCAN+U single point with band energies, 5 runs (18 atoms, 160 k-points, spin-polarised): from 55 s (bands at 122 k-points) to 2.0 min (bands at 320 k-points) on 16 vCPUs (AMD EPYC), summing to 8.6 min.", "BoltzTraP2, band interpolation and Boltzmann transport (18 atoms, 6 bands, 654 irreducible k-points): 8 s on 4 vCPUs (Intel Xeon).", "Together these used 2.3 vCPU-hours."]}}